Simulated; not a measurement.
{"formula": "LiSrP3O9", "space_group": "P-1", "property": "refractive index and optical absorption", "method": {"name": "r²SCAN by independent particles, moved to HSE06's gap, without excitons, local fields, phonons or spin–orbit coupling", "program": "dft", "known_error": "In our tests on 54 crystals with direct gaps over 1.2 eV, it missed the refractive index measured below the gap by 3% on average, while Abbe numbers were about a quarter too high, and absorption near the edge was often only half the measured."}, "notes": ["The onsets share the error of HSE06's gap. In our tests on 19 crystals other than halides to which it gave over 6 eV, HSE06 missed the measured gap, mostly an edge of absorption, by 0.65 eV on average, and was usually too narrow.", "The remaining notes are on the crystal's structure and ground state.", "The gap in r²SCAN is typically 20 to 30% too narrow, by our tests."], "values": {"refractive_index_at_long_wavelengths": 1.59, "electronic_permittivity": 2.53, "refractive_index_at_589_nm": 1.6, "refractive_index_at_589_nm_by_polarisation": {"at 30° from a": 1.58, "at 42° from c": 1.6, "at 44° from b": 1.62}, "birefringence_at_long_wavelengths": 0.03, "birefringence_at_589_nm": 0.031, "abbe_number": 84, "onset_of_direct_absorption_at_1_per_μm_eV": 8.4, "onset_above_band_gap_eV": 0.76, "onset_of_direct_absorption_at_10_per_μm_eV": 9.43, "direct_absorption_at_589_nm_per_μm": 0, "efficiency_of_an_ideal_solar_cell_0.5_μm_thick_by_direct_absorption_percent": 0.0}, "structure": {"cell": {"a": 6.783, "b": 7.196, "c": 7.388, "alpha": 83.48, "beta": 80.36, "gamma": 81.47}, "sites": [["Li", "2i", 0.034, 0.1754, 0.1743], ["Sr", "2i", 0.4834, 0.7721, 0.8487], ["P", "2i", 0.0878, 0.6145, 0.2166], ["P", "2i", 0.2708, 0.8445, 0.4418], ["P", "2i", 0.3501, 0.2858, 0.7668], ["O", "2i", 0.1238, 0.749, 0.0493], ["O", "2i", 0.1459, 0.3555, 0.6905], ["O", "2i", 0.1501, 0.4087, 0.2036], ["O", "2i", 0.181, 0.6715, 0.3849], ["O", "2i", 0.2082, 0.8561, 0.6434], ["O", "2i", 0.2437, 0.014, 0.3089], ["O", "2i", 0.3354, 0.1154, 0.902], ["O", "2i", 0.4329, 0.4408, 0.835], ["O", "2i", 0.4887, 0.2313, 0.5754]], "relaxed_in": "r²SCAN", "starting_structure": "a measured one from the Crystallography Open Database"}, "ground_state": {"method": "r²SCAN", "program": "dft", "energy_above_hull_meV_per_atom": 0, "magnetic_order": "none"}, "notes_on_the_results": {"notes": ["Every transition is moved up by 1.17 eV, which makes the least direct gap 7.66 eV, as in HSE06. That is also its band gap, to within 0.02 eV.", "The transition across r²SCAN's least direct gap, at Γ, is weak: its Kane energy 2|p|²/m is 0.24 eV, as a mean over polarisations. The first transition at that point whose mean Kane energy is 1 eV or more lies 0.91 eV higher.", "Direct absorption that is under 1 per μm, but can still matter in a thick piece, begins at the least direct gap of 7.66 eV.", "Some polarisation reaches 1 per μm at 8.05 eV, and at 8.52 eV all of them do, a spread of 0.47 eV. The first polarisation lies at 31° from b and the last at 39° from a, 71° apart.", "Up to 15 eV, the mean ε₂, smoothed, has a peak of 3.8 at 11.1 eV."]}, "run_times": {"this_property": ["HSE06 single point with band energies (28 atoms, 16 k-points, bands at 1 k-point): 24 s on 16 vCPUs (AMD EPYC).", "r²SCAN single point with independent-particle optics, 2 runs (28 atoms, 48 k-points): 14 s (1 k-point for the optics, 65 empty bands) and 3.7 min (94 empty bands) on 16 vCPUs (AMD EPYC).", "Together these used 69 vCPU-minutes."]}}